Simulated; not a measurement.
{"title": "Diffusion of Pd through Ti₃SiC₂, by Si vacancies", "series": ["Guests in Ti₃SiC₂, on the Si site", "Pd in conducting carbides, on a non-metal's site"], "method": "Plane-wave PAW DFT in our DFT code, in a neutral periodic cell of the ideal crystal, of fixed size, at 0 K, with no zero-point energy or spin–orbit coupling. The learned potential PET-OMat-S 1.0 proposed starting structures, and gives none of the values. r²SCAN relaxed them with quicker settings: a 2×2×2 k-mesh, a smearing of 0.2 eV, coarser grids, larger cores for a host's late metals, and plane waves that fade out around 390 eV. r²SCAN's energies are single points at those structures, on a 6×6×4 mesh (interpolated from a coarser one) with that cutoff at 390 eV and a search for lower electronic and magnetic states, and are extrapolated from a smearing of 0.1 eV to none. PBEsol, RPBE and optB86b-vdW gave single points on the coarse mesh, with spin only where r²SCAN has moments and with those structures stretched to each one's own lattice, and take r²SCAN's correction for the mesh.", "search": "The potential found 6 forms and tried 40 paths between them. r²SCAN then made 8 relaxations, screened the saddles that could matter by single points, and made 8 climbing-image elastic bands, from bent starts. No saddle's vibrations were calculated. The search allows one vacancy, within 6.1 Å of the guest, and at most one host atom on a wrong site, so it leaves out clusters of vacancies. This is diffusion through the perfect lattice, while in a real film grain boundaries are often much faster.", "definitions": "The migration barrier is the highest saddle of the lowest path found on which the guest can travel without end, over the defect's lowest form. The pair has to travel as a whole, so the vacancy must also get round the guest, or leave it and come back. A binding energy is positive where the two attract. The activation energies are the highest saddle over the lone guest on its site, with and without the cost of making the vacancy, and hold at low temperature while few guests are paired. But where a vacancy costs less than the binding energy, most guests on these sites are paired in equilibrium, so the one with equilibrium vacancies counts from the pair, and equals the migration barrier. Clusters aren't allowed for. A guest that prefers another sort of site has to pay that difference too. A removed host atom joins its own pure element (hexagonal close-packed Ti; diamond-cubic Si; diamond), so energies for different sites aren't for one equilibrium. A relaxation volume is by how much the defect would swell the crystal at a fixed shape (which the bulk modulus also assumes), and directions are on the conventional cell's three axes.", "known_errors": "Against measurements, the main method's activation energies with equilibrium vacancies, taken at a pure element's chemical potential or midway between the two and not at these records' narrower limits, were 51% off on average (2.25 eV, and at worst 101% too high, for Mo in MoSi₂) for 10 cases in TiC, ZrC, NbC, NiAl, MoSi₂, TiSi₂, CoSi₂ and TiN, and 9 were too high. That misses our mark for the values. The other functionals erred alike. The cell's size and the search's limits explain a part. The rest, which wasn't tested, is probably that real samples are off stoichiometry, and diffuse by clusters of defects or along boundaries. So diffusion in a real film may be many decades faster. The barrier wasn't checked apart from the other terms. In tests, a final mesh 1.6 times as dense moved 9 barriers by 0.01 eV on average (0.4% of their size, and 0.03 eV at most), and 21 vacancies' formation energies by 0.03 eV on average (1.4% of their size, and 0.13 eV at most). Cells of twice the size moved 14 barriers by 0.09 eV on average (3.0% of their size, and 0.39 eV at most), and 12 vacancies' formation energies by 0.07 eV on average (2.3% of their size, and 0.29 eV at most). VASP in our DFT code's place moved 7 barriers by 0.01 eV on average (0.3% of their size, and 0.02 eV at most), and 4 vacancies' formation energies by 0.01 eV on average (0.3% of their size, and 0.02 eV at most). The search can miss a lower path or form. Of 53 routes that a test searched again, twice as hard and with other potentials, 4 ended with a saddle or a resting form over 0.1 eV lower, and 2 with one that much higher, by up to 23% of the barrier. Binding energies are less sure in proportion. The denser mesh moved 7 of them by 0.03 eV on average (9% of their size, and 0.06 eV at most), and the larger cells moved 10 by 0.04 eV (10%, and 0.14 eV at most).", "host": {"name": "Ti₃SiC₂", "structure": "layered MAX phase", "space_group": "P6_3/mmc (194)", "r²SCAN lattice constants, Å": [3.067, 3.067, 17.681], "r²SCAN bulk modulus, GPa": 193, "supercell": "192 sites, at least 12.27 Å from their images", "formation energy, eV per atom": {"r²SCAN": -0.97, "PBEsol": -0.93, "RPBE": -0.86, "optB86b-vdW": -0.93}, "r²SCAN mean Bader charges, e": {"Ti": 1.62, "Si": -1.04, "C": -1.92}}, "values": {"migration barrier, eV": {"r²SCAN": 0.7, "PBEsol": 0.79, "RPBE": 0.71, "optB86b-vdW": 0.71}, "vacancy's formation energy, eV": {"against pure Si": {"r²SCAN": 2.04, "PBEsol": 2.48, "RPBE": 1.96, "optB86b-vdW": 2.3}}, "activation energy with equilibrium vacancies, eV": {"against pure Si": {"r²SCAN": 2.78, "PBEsol": 3.27, "RPBE": 2.69, "optB86b-vdW": 3.04}}, "binding energy of the lowest pair, eV": {"r²SCAN": -0.03, "PBEsol": 0.01, "RPBE": -0.02, "optB86b-vdW": -0.03}, "activation energy at a fixed concentration of vacancies, eV": {"r²SCAN": 0.73, "PBEsol": 0.79, "RPBE": 0.73, "optB86b-vdW": 0.74}, "r²SCAN binding energy of a pair 5.31 Å apart, eV": -0.03, "the path's highest hop that moves the guest": {"in which": "the guest moves 1.64 Å", "its top over the lowest pair, eV": {"r²SCAN": 0.32, "PBEsol": 0.25, "RPBE": 0.26, "optB86b-vdW": 0.19}}, "directions": "That barrier is for travel within the (0 0 1) plane or any equivalent. No way in all three dimensions was established. A vacancy that goes further than 6.1 Å from the guest wasn't tried, and might open more directions at that barrier.", "agreement": "r²SCAN, PBEsol, RPBE and optB86b-vdW put the migration barrier from 0.70 to 0.79 eV, a spread of 13% of r²SCAN's value."}, "rates": {"about": "Each is log₁₀ of a rate in s⁻¹, as ν exp(−E/kT) with that functional's energy. ν is 3.4 THz, the frequency in a sine-shaped well of the limiting hop's r²SCAN height, length and mass. That leaves out the entropy and the number of equivalent hops, which can add two or more decades, and an error of 0.1 eV is 0.75 decades at 400 °C.", "one pair's passages over the highest saddle": {"100 °C": {"r²SCAN": 3.1, "PBEsol": 1.8, "RPBE": 2.9, "optB86b-vdW": 3.0}, "400 °C": {"r²SCAN": 7.3, "PBEsol": 6.6, "RPBE": 7.2, "optB86b-vdW": 7.2}, "800 °C": {"r²SCAN": 9.2, "PBEsol": 8.8, "RPBE": 9.2, "optB86b-vdW": 9.2}}}, "the lowest form, in r²SCAN": {"form": "The guest is on a site of Si, 0.16 Å from its centre. Empty site: Si (5.2 Å from the guest).", "guest's nearest atoms' distances, Å": {"Si": [2.65, 2.66, 2.73, 2.75, 3.05, 3.05], "Ti": [2.73, 2.73, 2.74, 2.74, 2.84, 2.84]}, "guest's Bader charge, e": -1.18, "guest's Bader volume, Å³": 19.9, "guest's moment, μB": 0.0, "relaxation volume, Å³": 6.0, "atoms around the guest (x y z from it, Å)": "Si -1.30 -2.31 0.00; Si -2.66 0.03 0.00; Si 1.53 -2.26 0.00; Ti -1.39 0.96 -2.15; Ti -1.39 0.96 2.15; Ti 0.14 -1.68 -2.15; Ti 0.14 -1.68 2.15; Si -1.22 2.47 0.00; Ti 1.66 0.95 -2.10; Ti 1.66 0.95 2.10; Si 1.60 2.59 0.00; Si 3.05 0.09 0.00"}, "the highest saddle, in r²SCAN": {"on a hop in which": "an atom of Si moves 2.97 Å", "that atom's nearest atoms' distances, Å": {"Si": [2.38], "Ti": [2.52, 2.52, 2.83, 2.83, 2.84, 2.84]}, "guest's nearest atoms' distances, Å": {"Si": [2.67, 2.71, 2.73, 2.74, 3.15], "Ti": [2.71, 2.71, 2.72, 2.72, 2.85, 2.85]}, "guest's Bader charge, e": -1.22, "guest's Bader volume, Å³": 20.9, "guest's moment, μB": 0.0, "relaxation volume, Å³": 7.1, "atoms around the guest (x y z from it, Å)": "Si 1.40 2.28 0.00; Ti 1.51 0.68 2.15; Ti 1.51 0.68 -2.15; Si -2.69 -0.34 0.00; Ti -1.54 0.68 2.13; Ti -1.54 0.68 -2.13; Si -1.51 2.27 0.00; Si 2.73 -0.21 0.00; Ti -0.01 -1.99 2.04; Ti -0.01 -1.99 -2.04; Si 1.66 -2.68 0.00"}, "path": {"about": "Energies here are r²SCAN's with the quicker settings, over form A, which is the lowest with the final ones. These hops can be repeated without end, and each round advances the guest by 2.66 Å along [1 -1 0] on average.", "forms": {"A": {"energy, eV": 0.0, "form": "The guest is on a site of Si, 0.16 Å from its centre. Empty site: Si (5.2 Å from the guest)."}, "B": {"energy, eV": 0.08, "form": "The guest is on a site of Si, 0.36 Å from its centre. Empty site: Si (5.7 Å from the guest)."}, "C": {"energy, eV": 0.12, "form": "The guest is on a site of Si, 0.1 Å from its centre. Empty site: Si (3.2 Å from the guest)."}, "D": {"energy, eV": 0.2, "form": "The guest lies off the sites, 1.55 Å from the nearest. Empty sites: Si (1.6 Å from the guest), Si (1.6 Å from the guest)."}}, "hops": [{"from": "B", "to": "C", "in which": "an atom of Si moves 2.97 Å", "top, eV": 0.68}, {"from": "C", "to": "D", "in which": "the guest moves 1.64 Å", "top, eV": 0.29}, {"from": "D", "to": "C", "in which": "the guest moves 1.64 Å", "top, eV": 0.29}, {"from": "C", "to": "C", "in which": "an atom of Si moves 2.31 Å", "top, eV": 0.27}, {"from": "C", "to": "B", "in which": "an atom of Si moves 2.97 Å", "top, eV": 0.68}]}, "run_times": ["r²SCAN relaxation of the perfect supercell, in our DFT code (192 atoms): 189 s on 16 vCPUs (AMD EPYC).", "r²SCAN single points at the full cutoff, on the fine mesh with a search for lower electronic states, and on the coarse mesh, in our DFT code, 2 runs (191 to 192 atoms): 1,131 to 1,144 s each on 32 vCPUs (AMD EPYC, Intel Xeon).", "single points in PBEsol, RPBE, optB86b-vdW, in our DFT code, 2 runs (191 to 192 atoms): 349 to 435 s each on 8 vCPUs (AMD EPYC, Intel Xeon).", "relaxations of a reference crystal or molecule in each functional, in our DFT code, 10 runs (1 to 12 atoms): 4 to 38 s each on 8 vCPUs (AMD EPYC, Intel Xeon).", "a search for forms and paths with the learned potential PET-OMat-S 1.0, which only proposes structures (191 atoms): 868 s on 8 vCPUs (Intel Xeon).", "a stretch of the search for the lowest path, which is many r²SCAN relaxations and elastic bands, in our DFT code (191 atoms): 336 s on one H100.", "r²SCAN single points at the full cutoff, on the fine mesh with a search for lower electronic states, and on the coarse mesh, in our DFT code, 6 runs (191 to 192 atoms): 51 to 96 s each on one H100.", "single points in PBEsol, RPBE, optB86b-vdW, in our DFT code, 2 runs (191 to 192 atoms): 16 to 108 s each on one H100.", "a search for single sites' forms with the learned potential PET-OMat-S 1.0, which only proposes structures, 2 runs (191 to 192 atoms): 113 to 1,335 s each on 4 vCPUs (AMD EPYC).", "r²SCAN relaxations of one site, in our DFT code, 2 runs (191 to 192 atoms): 210 to 414 s each on 8 vCPUs (AMD EPYC, AMD EPYC 9755)."]}